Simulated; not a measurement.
{"formula": "LiBiO3", "space_group": "Pccn", "property": "orbital make-up of the electronic states", "method": {"name": "r²SCAN, with Löwdin's projections of the states", "program": "our DFT code", "known_error": "In our tests on 61 crystals, our DFT code and VASP agreed within 0.05 eV on a centre and 1 point on a share nine times in ten, but another choice of orbitals often changes a share by 10 to 60% of itself, and typically moves a centre by 0.1 eV, or by 0.3 for an early metal's d and 0.7 for a metal's p."}, "notes": ["Our DFT code projects the states on free atoms' orbitals, made orthogonal by Löwdin's method, and our own script averages over energy, so counts and shares are approximate.", "A shell's centre is the mean energy of the middle 80% of its filled states, over all its element's atoms, and its marks are the means around their 10% and 90% points. Its count includes its share of the bonds, so a formally empty shell has one too.", "What a shell has below the lowest energy that is counted, as in the 2s bands of N, O and F, is left out, so its count can be short.", "Energies are from the valence-band top, and states are counted down to −12 eV, or −17 for Bi 6s. A shell may have gaps between its marks, so its centre is a mean and needn't be a level. Weight in a distant band can pull a mark far out, and the centre too.", "The shares of the highest filled and the lowest empty state are means over any states that are degenerate with them. Those within 0.3 eV can differ, since a flatter band nearby can outweigh that state.", "The rest of the states lies in shells that aren't named, such as most elements' outer s, or in no orbital, as between the atoms. Most metals' empty p shells aren't projected on, so their neighbours' counts and shares take in part of that weight.", "These states are calculated without spin–orbit coupling, which would split Bi 6p."], "caution": "The crystal's structure or ground state is in some doubt; see the notes after the results.", "values": {"filled_shells": {"Bi 6s": {"electrons_per_atom": 1.0, "centre_eV": -8.62, "lower_mark_eV": -9.9, "upper_mark_eV": -6.8}, "Bi 6p": {"electrons_per_atom": 1.1, "centre_eV": -3.76, "lower_mark_eV": -5.0, "upper_mark_eV": -2.1}, "O 2p": {"electrons_per_atom": 5.0, "centre_eV": -1.82, "lower_mark_eV": -4.9, "upper_mark_eV": -0.4}}, "shares_within_0.3_eV_of_the_valence_band_top_percent": {"O 2p": 98, "the rest": 1}, "shares_within_0.3_eV_of_the_conduction_band_bottom_percent": {"O 2p": 58, "Bi 6s": 21, "Bi 6p": 1, "the rest": 20}, "shares_of_the_highest_filled_state_percent": {"O 2p": 99, "the rest": 1}, "shares_of_the_lowest_empty_state_percent": {"O 2p": 55, "Bi 6s": 21, "the rest": 24}}, "structure": {"cell": {"a": 4.935, "b": 8.858, "c": 10.748}, "sites": [["Li", "8e", -0.0009, 0.2113, 0.0953], ["Bi", "8e", 0.0039, 0.5859, 0.1367], ["O", "4c", 0.25, 0.25, 0.4483], ["O", "4d", 0.25, 0.75, 0.2205], ["O", "8e", 0.1917, 0.5942, 0.958], ["O", "8e", 0.2213, 0.0825, 0.1998]], "relaxed_in": "r²SCAN", "starting_structure": "a calculated one from the Materials Project"}, "ground_state": {"method": "r²SCAN", "program": "our DFT code", "energy_above_hull_meV_per_atom": 0, "magnetic_order": "none"}, "notes_on_the_results": {"notes": ["The remaining notes are on the crystal's structure and ground state.", "The ground state's band edges weren't searched for again with spin–orbit coupling, so its gap with that may be too wide.", "At its size, the gap in r²SCAN is typically 20 to 40% too narrow, by our tests, and can be under half the real one."]}, "run_times": {"this_property": ["Our DFT code, r²SCAN single point with density of states (40 atoms, 72 k-points, 462-point k-mesh for the density of states): 2.4 min on 16 vCPUs (AMD EPYC)."]}}